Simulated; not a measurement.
{"formula": "Nb2WSe2S4", "space_group": "Cm", "property": "magnetic ground state among collinear orders", "method": {"name": "r²SCAN+rVV10", "program": "dft", "known_error": "On metals with no moment on V to Ni or in an f shell in our tests, it told rightly whether a magnet has a net moment or is an antiferromagnet in 4 of 7, gave moments to 7 of 18 that have no magnetic order, and made weak magnets' moments several times too large. Its competing phases and elements may have used any of our builds. Put on one zero, their energies agreed within 0.13 meV per atom in nine of ten, but about one magnetic run in fifty ended in another state."}, "notes": ["The moments are spins alone, and a site's is that within a sphere whose radius is about 0.4 of its atom's shortest bond.", "A label such as Nb2 counts that element's sites, in the structure's order.", "The values with spin–orbit coupling rest on a further run, with no atom moved and the spins started along c. All the others leave it out."], "caution": "Some of these results are doubtful; see the notes after them.", "structure": {"cell": {"a": 5.767, "b": 3.326, "c": 18.874, "beta": 95.89}, "sites": [["Nb", "2a", 0, 0, 0], ["Nb", "2a", 0.4365, 0, 0.3289], ["W", "2a", 0.2175, 0, 0.6629], ["Se", "2a", 0.8547, 0, 0.5748], ["Se", "2a", 0.9138, 0, 0.7509], ["S", "2a", 0.0767, 0, 0.2457], ["S", "2a", 0.1324, 0, 0.4122], ["S", "2a", 0.3041, 0, 0.9166], ["S", "2a", 0.3598, 0, 0.0831]], "relaxed_in": "r²SCAN+rVV10", "starting_structure": "a calculated one from the Alexandria database"}, "values": {"magnetic_order": "antiferromagnetic", "kind_of_order_is_decided_in_this_method": true, "net_moment_μB_per_formula_unit": 0.0, "site_moments_μB": {"Nb2": [0.41, -0.41, 0.12, -0.12], "Nb1": [0.41, -0.41, 0.12, -0.12]}, "with_spin_orbit": {"sizes_of_spin_moments_μB": {"Nb": {"from": 0.12, "to": 0.41}}}, "without_it_on_the_same_k_points": {"sizes_of_spin_moments_μB": {"Nb": {"from": 0.12, "to": 0.41}}}, "list_of_orders_from_another_structure_or_filling": [{"order": "spins opposed in none of the Nb2–Nb2 pairs at 5.76 Å, none of the Nb1–Nb2 pairs at 6.50 Å and all at 12.81 Å (0.4 μB on Nb)", "energy_meV_per_magnetic_atom": -0.1}, {"order": "parallel spins (0.4 μB on Nb)", "energy_meV_per_magnetic_atom": 0}, {"order": "parallel spins", "energy_meV_per_magnetic_atom": 4.5}]}, "ground_state": {"method": "r²SCAN+rVV10", "program": "dft", "energy_above_hull_meV_per_atom": 34}, "notes_on_the_results": {"notes": ["By their coarse meshes of k-points, the list's energies can be several meV off.", "The runs in the list of orders had another structure, spin state or filling of the orbitals than the ground state, so their energies don't measure the coupling of its spins.", "The crystal's structure is within 0.1 Å of space group R3m.", "The crystal's relaxation began in space group P3m1 with 9 atoms in the primitive cell, and didn't keep that symmetry.", "Spins are parallel out to 3.33 Å, and opposed in all of the Nb1–Nb1 pairs at 5.77 Å and in all of the Nb2–Nb2 pairs at 5.77 Å. DFT often gives a metal weak moments that the real one lacks, so this one's may not be real.", "This is the lowest state found from 24 collinear starts. The list's distances and energies, per magnetic atom, are from rougher runs with fewer k-points, on one structure from earlier in the search, far from the final one. The order that ends lowest has all of Nb2–Nb2 at 5.76 Å, all of Nb1–Nb2 at 6.50 Å and none at 12.81 Å opposed. With the two compared states relaxed and with the full k-points, this state lies 6.7 meV per magnetic atom below parallel spins. The order that is lowest in the list ends 96 meV per magnetic atom above this one. It seems to lack the change of structure that this one has. So that difference may be no coupling of the spins, and the pattern of the opposed spins is in doubt. The list leaves out further states, from +6.6 up. The atoms that count as magnetic here are half of the Nb.", "Parallel spins gain 89 meV per magnetic atom by a distortion that changes the crystal's symmetry, to which an opposed order led, and the comparison allows for that."]}}